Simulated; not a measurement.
{"formula": "Ni3Cr2Sb(PO4)6", "space_group": "R3", "property": "Mössbauer parameters", "of": {"nucleus": "121Sb"}, "method": {"name": "r²SCAN", "program": "dft", "known_error": "In our tests its isomer shifts missed 16 measured ones by 0.5 mm/s on average, and its quadrupole couplings missed 83 measured ones of various elements, three of them Sb's, by 10% in the median."}, "notes": ["The parameters are for atoms at rest. Velocities are for the γ ray of 37.13 keV. They are calculated without the U, on the structure and in the magnetic order that r²SCAN+U gave. The coupling is eQVzz, for the ground level's tabulated quadrupole moment Q of −543 mb (Stone, IAEA, INDC(NDS)-0833, 2021).", "The hyperfine field rests on the calculated magnetic order, leaves out its orbital and dipolar parts, and isn't given as a value. At Sb in Pd₂MnSb it was 15% too large (Phys. Rev. C 13, OSTI 7362589).", "The isomer shift is against InSb, from the density at the nucleus by a straight line that is fitted to the measured shifts of 16 sites. In our tests that line put InSb itself at +0.47 mm/s, and not at zero. How well it ranks similar crystals hasn't been tested.", "Spin–orbit coupling is left out, which can move the gradients at and beside Sb. In our tests it moved some heavy elements' by next to nothing, and Bi's in Bi₂Se₃ by over half.", "The gradients are those of the magnetic state, whose order, uneven filling of the orbitals or slight distortion can give a site a gradient or an asymmetry that the structure's symmetry forbids.", "The remaining notes are on the crystal's structure and ground state.", "r²SCAN+U can choose the wrong magnetic order, or give one to a crystal that really has none."], "caution": "The crystal's structure or ground state is in some doubt; see the notes after the results.", "values": {"sites": {"Sb": {"isomer_shift_mm_per_s": 9.16, "quadrupole_coupling_mm_per_s": -0.14, "Vzz_1e21_V_per_m2": 0.31, "asymmetry": 0, "Vzz_axis": "along c", "contact_hyperfine_field_T": null}}}, "structure": {"cell": {"a": 8.558, "c": 20.01}, "sites": [["Ni", "3a", 0, 0, 0], ["Ni", "3a", 0, 0, 0.2135], ["Ni", "3a", 0, 0, 0.498], ["Cr", "3a", 0, 0, 0.3566], ["Cr", "3a", 0, 0, 0.8607], ["Sb", "3a", 0, 0, 0.7116], ["P", "9b", 0.0061, 0.7074, 0.1055], ["P", "9b", 0.034, 0.3643, 0.2704], ["O", "9b", 0.0135, 0.2067, 0.6688], ["O", "9b", 0.0088, 0.8366, 0.7824], ["O", "9b", 0.006, 0.1765, 0.2874], ["O", "9b", 0.0042, 0.7966, 0.1688], ["O", "9b", 0.1313, 0.6715, 0.7086], ["O", "9b", 0.1447, 0.4572, 0.2108], ["O", "9b", 0.1617, 0.6664, 0.0937], ["O", "9b", 0.1676, 0.4879, 0.5937]], "relaxed_in": "r²SCAN+U (U = 2.4 eV on Ni and 1 eV on Cr)", "starting_structure": "a calculated one from the Materials Project"}, "ground_state": {"method": "r²SCAN+U", "program": "dft", "energy_above_hull_meV_per_atom": 120, "magnetic_order": "ferromagnetic", "kind_of_order_is_decided_in_this_method": false}, "notes_on_the_results": {"notes": ["At Sb the calculation gives a contact hyperfine field of +14.4 T, counted as positive along the crystal's net spin moment.", "By Löwdin's projections, Sb's valence shell holds 0.94 s and 1.68 p electrons, of which the p orbital along the axis of Vzz holds 0.56 electrons, and the two across it 0.56 each on average. These counts move charge from anions to cations, so they compare only between sites with like neighbours, and to about 0.03 electron. In our tests an imbalance of under 0.2 electron followed the gradient poorly. In a few test crystals an s electron was worth about −19 mm/s of shift, and a p electron +1.", "The remaining notes are on the crystal's structure and ground state.", "The magnetic order is undecided, since the lowest states are too close to rank with confidence.", "The electrons with a U may settle in several states, and this is the lowest that a search found in this cell.", "The ground state's Fermi level lies about 0.1 eV below a gap of about 1.9 eV, with 1 hole between them for every 36 atoms. A functional without exact exchange, or a high symmetry, can spread out a carrier that the real crystal traps.", "The crystal comes out as a metal with its U, which suits insulators: a U favours moments, and an order of charges or orbitals that would open a gap can be missed."]}, "run_times": {"this_property": ["r²SCAN single point, 3 runs (36 atoms, spin-polarised): from 3.2 min (3×3×3 k-mesh) to 24 min (6×6×6 k-mesh) on 16 vCPUs (AMD EPYC), summing to 48 min.", "r²SCAN single point with electric field gradients, with its SCF unconverged, 2 runs (36 atoms, 324 k-points, spin-polarised): 13 to 22 min each on 16 vCPUs (AMD EPYC).", "r²SCAN single point with electric field gradients (36 atoms, 324 k-points, spin-polarised): 5.7 min on 32 vCPUs (AMD EPYC).", "r²SCAN single point with electric field gradients (36 atoms, 5×5×5 k-mesh, spin-polarised): 6.8 min on 16 vCPUs (AMD EPYC).", "Together these used 27 vCPU-hours."]}}